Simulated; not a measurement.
{"formula": "Y2MoRu3", "space_group": "R-3m", "property": "electric field gradients and quadrupole couplings", "method": {"name": "r²SCAN", "program": "dft", "known_error": "In our tests on 74 crystals, none a known magnet or with a U, 83 quadrupole couplings lay typically 10% from the measured ones, but small ones can be far off, and in four salts with nearly degenerate d orbitals Fe's Mössbauer splittings were mostly 1.6 to 3 times too large."}, "notes": ["The gradients are for atoms at rest. Vzz is the tensor's principal value of largest size. A coupling is the size of eQVzz/h, for the isotope's tabulated quadrupole moment Q (Stone, IAEA, INDC(NDS)-0833, 2021).", "The gradients are those of the magnetic state, whose order, uneven filling of the orbitals or slight distortion can give a site a gradient or an asymmetry that the structure's symmetry forbids. Where it makes a site's atoms differ, the largest is given. An NQR line leaves out the hyperfine field of that order, which would split it."], "caution": "Some of these results are doubtful; see the notes after them.", "values": {"sites": {"Y": {"Vzz_1e21_V_per_m2": 3.78, "asymmetry": 0.0}, "Mo": {"Vzz_1e21_V_per_m2": -2.21, "asymmetry": 0.0, "Vzz_axis": "along c", "isotope": "95Mo", "quadrupole_coupling_size_MHz": 1.18, "highest_NQR_line_MHz": 0.353}, "Ru": {"Vzz_1e21_V_per_m2": 5.18, "asymmetry": 0.16, "isotope": "101Ru", "quadrupole_coupling_size_MHz": 57.6, "highest_NQR_line_MHz": 17.2}}}, "structure": {"cell": {"a": 5.607, "c": 12.022}, "sites": [["Y", "6c", 0, 0, 0.3718], ["Mo", "3a", 0, 0, 0], ["Ru", "9d", 0.5, 0, 0.5]], "relaxed_in": "r²SCAN", "starting_structure": "a calculated one from the Alexandria database"}, "ground_state": {"method": "r²SCAN", "program": "dft", "energy_above_hull_meV_per_atom": 0, "magnetic_order": "ferromagnetic", "kind_of_order_is_decided_in_this_method": false}, "notes_on_the_results": {"notes": ["By Löwdin's projections, Mo's d orbitals hold 5.24 electrons, and dxy + dx²−y² − (dxz + dyz)/2 − dz² is +0.08, with z along the axis of Vzz. These counts move charge from anions to cations, so they compare only between sites with like neighbours, and to about 0.03 electron. A positive imbalance makes Vzz more positive, but uneven p orbitals, which aren't counted, often outweigh it.", "At Y and Ru, a coarser mesh of k-points may change the gradient by up to a quarter, or by 0.04 × 10²¹ V/m² where it is small.", "The remaining notes are on the crystal's structure and ground state.", "The magnetic order is undecided, since the lowest states are too close to rank with confidence. DFT often gives a metal weak moments that the real one lacks, so this one's may not be real.", "The ground state leaves out spin–orbit coupling, which is strong on Ru, and can change or remove the moments, and with them the order and any gap."]}, "run_times": {"this_property": ["r²SCAN single point with electric field gradients, 2 runs (6 atoms, spin-polarised): 28 s (13×13×13 k-mesh) and 56 s (16×16×16 k-mesh) on 16 vCPUs (AMD EPYC).", "r²SCAN single point (6 atoms, 10×10×10 k-mesh, spin-polarised): 63 s on 4 vCPUs (AMD EPYC).", "Together these used 27 vCPU-minutes."]}}